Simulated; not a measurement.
{"material": "amorphous SiO₂/largely crystalline HfO₂ with an oxide layer of 75% Sc and 25% Y", "family": "dipole layers between amorphous silica and largely crystalline hafnia", "design": {"dopant": "Y", "codopant": "Sc", "share": 75}, "added_cations_1e14_per_cm2": {"Sc": 5.44, "Y": 1.81}, "method": "Learned potentials made this structure. NEP89 quenched the two films, and PET-MAD relaxed them, and then, with every mass set to 25 u, melted the middle of the stack at 5000 K, held it at 3200 K for 4.5 ps, cooled it to 1400 K in 9 ps and then to 100 K, and relaxed it. r²SCAN at 500 eV (PAW, Γ point, dipole correction) then relaxed it for up to 12 steps, towards 0.12 eV/Å. Atoms tagged 0 stayed where the potentials put them, and those tagged 2 moved as one body. The undoped stacks' and crystalline oxides' values were calculated beforehand in the DFT code, with the same PAW files. A threshold shift is the vacuum step of a blank, which is the same stack with a layer of HfO₂, less this stack's.", "check_against_measurements": "This method missed its check: for six elements, differences between mean shifts were 0.32 V off, where 0.25 was allowed and predicting no change gives 0.44. That supports a large change's direction, and not its size. The other quantities are unchecked. Measured with Sc alone, in other stacks: −0.05 V for a whole film of its oxide, with fixed charge taken out (Adachi et al., ECS Transactions 11(4), 157, 2007). Measured with Y alone, in other stacks: −0.14 V for 0.1 nm of its oxide, and −0.22 V for 0.7 nm (Zheng et al., IEEE Transactions on Electron Devices, 2022).", "limits": "There is no silicon channel, gate metal or fixed charge, and the layer was put at the interface by hand. The potentials have no explicit long-range electrostatics. PET-MAD's energies favour large dipoles more than r²SCAN's do, so it probably exaggerates differences between layers. The slab's free faces can set its gap. The melt's height is fixed by an assumed volume for each oxide, which the added thickness mostly repeats.", "note": "This is one small glass. Its step scatters from glass to glass by 0.6 to 1.2 V, depending on the layer, so only the mean of many is a prediction. A state's shares are as the DFT code divides it among the atoms, and another division would give other shares.", "zero_of_the_shifts": "The blank only adds HfO₂ to HfO₂, which should shift nothing, yet its vacuum step lies 0.26 ± 0.05 V from that of the stack with no layer, for an unknown cause. So the zero of these shifts is unsure by about that much, and those from the blank were mostly more negative than the measured ones. This layer's mean shift is negative from the blank and positive from the stack with no layer, so the calculation doesn't show which way it moves a threshold.", "threshold_shift_of_all_cells_V": {"mean": -0.136, "standard_error": 0.066, "cells": 128, "mean_from_the_stack_with_no_layer": 0.129}, "r2SCAN": {"vacuum_step_hafnia_less_silica_eV": -0.576, "slab_gap_eV": 4.148, "highest_filled_state_shares": {"O": 0.95, "Si": 0.0, "Hf": 0.04, "Sc": 0.0, "Y": 0.0}, "lowest_empty_state_shares": {"O": 0.37, "Si": 0.03, "Hf": 0.1, "Sc": 0.47, "Y": 0.02}, "threshold_shift_V": -1.81, "largest_force_left_eV_per_angstrom": 0.287, "dopants": {"Sc": {"effective_coordination_number": 4.95, "oxygen_bond_angstrom": 2.079, "share_of_its_oxygens_on_Si": 0.52, "share_of_its_oxygens_on_Hf": 0.38}, "Y": {"effective_coordination_number": 4.6, "oxygen_bond_angstrom": 2.267, "share_of_its_oxygens_on_Si": 0.56, "share_of_its_oxygens_on_Hf": 0.44}}, "Si_O_Si_bridges": 40, "oxygens_on_one_Si": 16, "O_O_bonds": 0}, "structure_from_the_learned_potentials": {"cell_angstrom": [10.5, 10.5, 29.0], "elements": "O Si Si Si O O O Si O O O Si Si O Si O Si Si Si O Si O O Si O O O Si Si O O O O O Si O O Si O O Si O O O O Si O O Si O O O O Si O Si O O O Si Si O O Si O O O O O O O O Hf O O Hf O O O O Hf O O Hf Hf O Hf O O O Hf O Hf O O O O O Hf O Hf O O O Hf O O Hf O O Hf Hf O O Hf O O O O Hf Hf O O O O Hf O Hf O O Hf O O O Hf O O O Hf O Hf O O Hf Sc O O Sc O O O O O Sc O Sc Y Y Sc O O O O Sc", "tags": "11100011111001000110111001011001110001011000001100101011000001110010000121212211121221122211111221212111221211112122221122111122221211222222112111111111111111111111", "positions_angstrom": [[4.446, 0.671, 10.914], [4.578, 4.653, 11.41], [6.612, 7.122, 9.271], [1.159, 3.825, 6.124], [6.919, 7.622, 6.14], [6.469, 1.469, 6.361], [10.395, 4.088, 10.07], [9.524, 3.409, 11.283], [0.102, 3.906, 15.468], [8.335, 2.562, 10.573], [3.562, 8.731, 11.258], [8.874, 3.632, 6.449], [10.361, 4.846, 8.624], [3.448, 8.306, 16.616], [3.841, 4.795, 5.928], [1.033, 4.197, 7.71], [7.846, 0.888, 7.038], [8.236, 1.003, 10.131], [3.399, 10.068, 10.352], [4.77, 3.497, 5.529], [7.533, 5.68, 11.47], [9.796, 0.559, 10.373], [1.674, 9.963, 17.741], [8.081, 8.376, 7.023], [1.217, 0.791, 8.36], [7.514, 5.907, 9.861], [1.856, 8.238, 7.541], [1.878, 8.451, 17.074], [0.559, 10.444, 9.566], [8.982, 2.022, 6.743], [10.392, 9.069, 8.993], [7.759, 7.008, 12.263], [5.828, 7.825, 10.491], [4.881, 7.364, 13.078], [2.26, 1.358, 7.258], [3.602, 4.779, 7.527], [3.718, 9.927, 8.751], [0.995, 7.996, 14.279], [2.317, 4.683, 5.335], [8.776, 4.72, 11.978], [5.776, 0.653, 11.864], [7.567, 8.204, 8.583], [1.594, 2.268, 6.109], [10.159, 4.002, 5.498], [4.715, 6.122, 5.606], [6.066, 3.047, 6.412], [3.958, 6.104, 11.006], [7.134, 0.252, 11.03], [0.318, 7.854, 8.017], [0.245, 6.421, 8.79], [1.811, 10.362, 10.593], [8.157, 9.908, 6.482], [6.066, 1.984, 12.711], [4.162, 3.597, 8.469], [10.251, 2.856, 12.625], [4.596, 7.515, 11.503], [7.372, 3.883, 5.887], [3.384, 2.216, 8.07], [7.768, 0.681, 8.624], [3.17, 9.232, 7.375], [5.41, 7.195, 6.616], [4.212, 3.775, 10.087], [6.198, 4.781, 11.773], [1.638, 3.796, 16.073], [5.585, 6.609, 8.131], [2.811, 0.039, 6.481], [5.051, 2.108, 15.182], [9.612, 7.793, 6.896], [8.996, 4.578, 7.772], [4.389, 8.449, 6.684], [5.712, 3.369, 7.984], [8.454, 0.091, 13.915], [4.036, 10.494, 23.236], [7.521, 7.93, 15.191], [5.509, 10.495, 21.851], [2.921, 10.485, 19.541], [2.744, 8.751, 23.608], [8.029, 6.993, 21.657], [8.296, 4.949, 15.122], [9.293, 5.397, 19.927], [3.578, 1.112, 15.925], [8.032, 3.494, 21.658], [1.528, 7.164, 18.061], [4.036, 3.494, 23.239], [6.62, 5.247, 22.143], [7.106, 8.66, 20.014], [2.93, 7.033, 19.624], [5.504, 6.995, 21.849], [10.437, 1.744, 23.659], [10.437, 8.746, 23.662], [0.057, 0.873, 18.17], [9.7, 3.697, 18.078], [3.022, 3.644, 19.294], [9.484, 9.792, 18.564], [1.488, 5.305, 19.979], [2.783, 10.495, 21.65], [5.184, 8.743, 23.664], [1.775, 8.821, 20.128], [9.288, 3.494, 23.239], [6.298, 7.259, 17.766], [1.37, 5.249, 22.137], [6.821, 1.82, 20.046], [2.523, 4.816, 15.233], [4.163, 8.673, 19.236], [1.374, 1.746, 22.136], [0.252, 6.998, 21.846], [9.255, 1.644, 19.526], [6.624, 1.744, 22.144], [1.547, 1.539, 19.545], [4.098, 0.375, 17.782], [7.942, 10.485, 19.554], [7.713, 6.758, 19.422], [5.508, 3.495, 21.852], [6.782, 5.132, 19.972], [1.373, 8.747, 22.134], [0.257, 10.496, 21.845], [10.435, 5.246, 23.662], [5.182, 5.246, 23.665], [5.584, 5.39, 15.146], [5.513, 1.897, 18.43], [9.286, 6.995, 23.239], [8.034, 10.488, 21.658], [1.664, 4.202, 17.67], [2.828, 0.003, 14.494], [6.57, 0.066, 18.047], [7.19, 6.339, 16.118], [2.781, 3.497, 21.655], [9.291, 10.492, 23.238], [7.995, 5.247, 23.612], [7.997, 1.747, 23.614], [0.087, 5.466, 18.437], [2.741, 5.251, 23.608], [4.076, 3.055, 17.674], [1.917, 2.202, 15.902], [6.622, 8.745, 22.142], [2.777, 7.004, 21.653], [0.256, 3.497, 21.846], [2.745, 1.748, 23.607], [4.033, 6.997, 23.237], [5.185, 1.744, 23.665], [5.255, 9.005, 17.529], [5.614, 10.026, 13.026], [7.995, 8.744, 23.615], [8.246, 3.497, 19.534], [3.823, 5.827, 14.221], [5.299, 9.901, 15.637], [0.3, 9.309, 13.588], [6.637, 0.695, 14.521], [10.418, 6.807, 13.885], [4.113, 1.832, 19.904], [4.085, 4.253, 12.897], [8.772, 6.377, 17.654], [9.811, 1.35, 16.36], [4.125, 9.063, 14.16], [7.563, 2.48, 14.86], [8.689, 3.147, 16.346], [10.374, 0.962, 14.219], [8.642, 8.464, 13.493], [5.984, 3.534, 14.112], [7.149, 3.132, 17.814], [0.818, 8.305, 15.877], [3.976, 5.363, 19.396], [2.526, 7.58, 13.995], [9.825, 4.896, 13.922]]}, "structure_after_r2SCAN": {"cell_angstrom": [10.5, 10.5, 29.0], "elements": "O Si Si Si O O O Si O O O Si Si O Si O Si Si Si O Si O O Si O O O Si Si O O O O O Si O O Si O O Si O O O O Si O O Si O O O O Si O Si O O O Si Si O O Si O O O O O O O O Hf O O Hf O O O O Hf O O Hf Hf O Hf O O O Hf O Hf O O O O O Hf O Hf O O O Hf O O Hf O O Hf Hf O O Hf O O O O Hf Hf O O O O Hf O Hf O O Hf O O O Hf O O O Hf O Hf O O Hf Sc O O Sc O O O O O Sc O Sc Y Y Sc O O O O Sc", "tags": "11100011111001000110111001011001110001011000001100101011000001110010000121212211121221122211111221212111221211112122221122111122221211222222112111111111111111111111", "positions_angstrom": [[4.415, 0.798, 10.797], [4.412, 4.758, 11.36], [6.585, 7.153, 9.286], [1.159, 3.825, 6.124], [6.919, 7.622, 6.14], [6.469, 1.469, 6.361], [10.377, 4.122, 10.073], [9.483, 3.355, 11.215], [-0.512, 4.393, 15.219], [8.27, 2.627, 10.4], [3.536, 8.85, 11.197], [8.874, 3.632, 6.449], [10.361, 4.846, 8.624], [2.938, 8.742, 16.335], [3.841, 4.795, 5.928], [1.033, 4.197, 7.71], [7.846, 0.888, 7.038], [8.204, 1.044, 10.114], [3.36, 10.179, 10.31], [4.77, 3.497, 5.529], [7.422, 5.578, 11.472], [9.743, 0.572, 10.324], [1.144, 10.398, 17.504], [8.081, 8.376, 7.023], [1.217, 0.791, 8.36], [7.458, 5.925, 9.897], [1.856, 8.238, 7.541], [1.369, 8.933, 16.755], [0.527, 10.464, 9.567], [8.982, 2.022, 6.743], [10.392, 9.069, 8.993], [7.733, 6.766, 12.462], [5.873, 7.887, 10.551], [4.627, 7.533, 13.061], [2.26, 1.358, 7.258], [3.602, 4.779, 7.527], [3.718, 9.927, 8.751], [0.592, 8.466, 13.935], [2.317, 4.683, 5.335], [8.66, 4.595, 11.953], [5.688, 0.796, 11.823], [7.567, 8.204, 8.583], [1.594, 2.268, 6.109], [10.159, 4.002, 5.498], [4.715, 6.122, 5.606], [6.066, 3.047, 6.412], [3.935, 6.238, 10.874], [7.12, 0.338, 11.089], [0.318, 7.854, 8.017], [0.245, 6.421, 8.79], [1.782, 10.442, 10.586], [8.157, 9.908, 6.482], [5.826, 2.138, 12.662], [4.162, 3.597, 8.469], [10.187, 2.567, 12.388], [4.537, 7.628, 11.472], [7.372, 3.883, 5.887], [3.384, 2.216, 8.07], [7.768, 0.681, 8.624], [3.17, 9.232, 7.375], [5.41, 7.195, 6.616], [4.119, 3.83, 10.065], [6.027, 4.804, 11.774], [1.03, 4.21, 15.766], [5.585, 6.609, 8.131], [2.811, 0.039, 6.481], [4.677, 2.422, 15.128], [9.612, 7.793, 6.896], [8.996, 4.578, 7.772], [4.389, 8.449, 6.684], [5.712, 3.369, 7.984], [8.167, 0.338, 14.014], [3.348, 10.934, 22.949], [7.052, 8.197, 14.847], [4.82, 10.935, 21.564], [2.346, 10.909, 19.289], [2.055, 9.191, 23.322], [7.34, 7.433, 21.37], [7.571, 5.2, 14.979], [8.655, 5.889, 19.656], [3.054, 1.564, 15.672], [7.343, 3.934, 21.371], [0.937, 7.613, 17.654], [3.348, 3.934, 22.952], [5.932, 5.687, 21.856], [6.368, 9.117, 19.714], [2.257, 7.451, 19.328], [4.815, 7.435, 21.562], [9.749, 2.184, 23.372], [9.748, 9.185, 23.375], [-0.538, 1.173, 18.032], [9.09, 4.16, 17.892], [2.361, 4.045, 18.99], [8.838, 10.113, 18.405], [0.823, 5.776, 19.68], [2.094, 10.935, 21.364], [4.496, 9.183, 23.377], [1.112, 9.247, 19.836], [8.6, 3.934, 22.952], [5.703, 7.697, 17.505], [0.681, 5.689, 21.85], [6.158, 2.265, 19.761], [1.907, 5.261, 14.966], [3.504, 9.094, 18.976], [0.685, 2.186, 21.849], [-0.436, 7.438, 21.559], [8.592, 2.064, 19.23], [5.935, 2.184, 21.857], [0.919, 1.95, 19.335], [3.532, 0.793, 17.512], [7.289, 10.922, 19.29], [7.088, 7.218, 19.165], [4.82, 3.935, 21.565], [6.14, 5.595, 19.674], [0.684, 9.187, 21.848], [-0.431, 10.936, 21.559], [9.746, 5.686, 23.375], [4.493, 5.686, 23.378], [4.997, 5.658, 15.077], [4.921, 2.37, 18.097], [8.598, 7.435, 22.952], [7.346, 10.928, 21.372], [1.021, 4.571, 17.373], [2.402, 0.384, 14.22], [6.013, 0.558, 17.715], [6.585, 6.726, 15.913], [2.092, 3.937, 21.368], [8.602, 10.932, 22.951], [7.306, 5.687, 23.326], [7.309, 2.187, 23.327], [-0.555, 5.92, 18.149], [2.052, 5.691, 23.321], [3.38, 3.421, 17.341], [1.386, 2.648, 15.436], [5.933, 9.185, 21.855], [2.088, 7.444, 21.366], [-0.433, 3.937, 21.56], [2.056, 2.188, 23.321], [3.345, 7.436, 22.95], [4.496, 2.184, 23.378], [4.699, 9.447, 17.335], [5.495, 10.125, 12.932], [7.306, 9.184, 23.328], [7.595, 3.956, 19.271], [3.359, 6.096, 14.051], [4.826, 10.211, 15.432], [-0.098, 9.623, 13.017], [6.324, 0.932, 14.514], [9.971, 7.288, 13.847], [3.496, 2.283, 19.596], [3.798, 4.457, 12.808], [8.167, 6.819, 17.37], [9.436, 1.768, 16.25], [3.712, 9.384, 13.965], [7.154, 2.715, 14.768], [8.256, 3.497, 16.151], [10.234, 1.129, 14.103], [8.136, 8.884, 13.167], [5.67, 3.856, 14.1], [6.54, 3.603, 17.551], [0.416, 9.094, 15.458], [3.298, 5.77, 19.096], [2.112, 7.957, 13.713], [9.102, 5.57, 13.819]]}, "run_times": ["melt and quench of 2 cells with the learned potential PET-MAD, 64 runs (164 atoms): 3,015 to 5,520 s each on 4 vCPUs (AMD EPYC, Intel Xeon).", "r²SCAN relaxation, 128 runs (164 atoms): 101 to 997 s each on 16 vCPUs (AMD EPYC, Intel Xeon).", "HSE06 single point, 4 runs (164 atoms): 421 to 898 s each on 16 vCPUs (AMD EPYC, Intel Xeon)."]}